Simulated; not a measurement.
{"formula": "CaIrO3", "space_group": "Cmcm", "property": "dilute substitutional solute", "of": {"solute": "Ge"}, "method": {"name": "r²SCAN supercell, relaxed in a fixed cell and corrected for its strain", "program": "dft", "known_error": "In pure non-magnetic metals, plain r²SCAN missed 22 measured heats of solution by 0.13 eV on average and up to 0.5, 32 changes of volume by 0.6 Å³ and up to 3.8, with transition metals' the worst, and 18 bindings with a vacancy by 0.07 eV and up to 0.2, and all three heats at saturation were 0.3 to 0.7 eV too high; no compound was checked; no magnet was checked in this functional."}, "notes": ["One atom of Ge took the place of one of Ir or Ca or O in an antiferromagnetic supercell of 100 atoms that repeats every 9.3 Å, and the atoms were relaxed in the fixed cell. Each of seven unlike sites was calculated.", "An element's sites are numbered in the order in which the structure lists them.", "The values leave out spin–orbit coupling.", "The remaining notes are on the crystal's structure and ground state.", "Without a U, r²SCAN can turn an insulating oxide or halide with moments into a metal.", "The magnetic orders were compared without spin–orbit coupling, which is strong on Ir, and can change which is lowest.", "r²SCAN can give a metal moments that are too large, or that the real one lacks, and can choose the wrong order."], "caution": "The crystal's structure or ground state is in some doubt; see the notes after the results.", "structure": {"cell": {"a": 3.17, "b": 9.778, "c": 7.288}, "sites": [["Ca", "4c", 0, 0.2483, 0.25], ["Ir", "4a", 0, 0, 0], ["O", "4c", 0, 0.9217, 0.25], ["O", "8f", 0, 0.3745, 0.5506]], "relaxed_in": "r²SCAN", "starting_structure": "a measured one from the Crystallography Open Database"}, "values": {"replaces": "Ir", "heat_of_solution_from_its_element_eV": -2.79, "chemical_potential_of_the_replaced_atom_for_that_heat_from_its_element_eV": -0.12, "heat_of_solution_at_saturation_eV": 0.79, "change_of_volume_Å3_per_solute_atom": -3.9}, "ground_state": {"method": "r²SCAN", "program": "dft", "energy_above_hull_meV_per_atom": 0, "magnetic_order": "antiferromagnetic", "kind_of_order_is_decided_in_this_method": false}, "notes_on_the_results": {"notes": ["Its heat of solution on Ir is −2.79 eV, counted from Ge (space group Fd-3m), so dissolving it gives off heat. That is for the growth of the host that favours the solute most, with a chemical potential, counted from the element at 0 K, of −0.12 eV for Ir, in equilibrium with solid IrO₂ from the Materials Project and solid Ca₅Ir₃O₁₂ from OQMD. The heat would be −0.19 eV on Ca, −0.06 eV on Ca, 3.40 eV on O1, 3.49 eV on O1, 4.13 eV on O2 and 4.16 eV on O2, in the growth that favours each. So those differences needn't be site preferences. The Ge prefers the site of Ir to that of Ca by 2.60 eV where the host is grown poorest in Ir or Ca or O. At saturation the heat on Ir is 0.79 eV, with chemical potentials, counted from the elements at 0 K, of −3.46 eV for Ge and 0.00 eV for Ir, in equilibrium with solid IrO₂ from the Materials Project and solid Ca₂GeO₄ from the Materials Project. The higher the heat at saturation, the less dissolves.", "With the Ge on Ir, relaxing moves the nearest atoms: 6 O by 0.08 Å inwards on average. The Ge stays on the site, and as nearest neighbours has 6 O at 1.92 to 1.94 Å. By the cell's stress and the host's bulk modulus, each atom of Ge would shrink the crystal by 3.9 Å³, or 35% of a mean atom's volume. The Ge itself has next to no moment. The cell has a net moment of 1.31 μB.", "On Ca the Ge would change the volume by +0.8 Å³, and has 8 O at 1.93 to 2.78 Å. On Ca it would change the volume by +1.1 Å³, and has 8 O at 1.94 to 2.77 Å. On O1 it would change the volume by +13.3 Å³, ends 1.45 Å off the site, and has 3 O at 1.83 to 1.92 Å. On O1 it would change the volume by +13.3 Å³, ends 1.45 Å off the site, and has 3 O at 1.83 to 1.92 Å.", "No site between the atoms was calculated. Each cell was relaxed again after the Ge had been pushed 0.3 Å off its place, so that no symmetry could hold it. That lowered the cell's energy by 1.74 eV for the lone Ge on O1 and 1.60 eV for the lone Ge on O1, and the results above are for those forms. A lower form may still have been missed. Zero-point motion and the entropy of vibrations are left out.", "The remaining notes are on the crystal's structure and ground state.", "Learned potentials relaxed some other structures of this formula and put them higher, and DFT didn't calculate them, so one may still be lower.", "The magnetic order is undecided, since the lowest states are too close to rank with confidence.", "Spin–orbit coupling takes the ground state's density of states at the Fermi level from 0.24 to 0.34 per eV per atom."]}, "run_times": {"this_property": ["Choice of a supercell: 2 s on 16 vCPUs (AMD EPYC).", "r²SCAN single point (20 atoms, 720 k-points, spin-polarised): 2.5 min on 16 vCPUs (AMD EPYC).", "r²SCAN single point, 9 runs (spin-polarised): from 2.4 min (20 atoms, 720 k-points) to 9.4 min (100 atoms, 144 k-points) on 16 vCPUs (AMD EPYC), summing to 61 min.", "r²SCAN single point, 2 runs (100 atoms, 144 k-points, spin-polarised): 7.1 to 9.4 min each on 32 vCPUs (AMD EPYC).", "r²SCAN relaxation in a fixed cell, 23 runs (100 atoms, 18 k-points, spin-polarised): from 77 s (6 steps) to 5.8 min (9 steps) on 16 vCPUs (AMD EPYC), summing to 72 min.", "Together these used 45 vCPU-hours.", "Its runs, timed or not, include those on the perfect crystal, but not any shared ones behind its elements' energies and its competing phases."]}}